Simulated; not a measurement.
{"material": "amorphous Sb₄₇S₅₃", "family": "infrared chalcogenide glasses", "design": {"base": "S", "second": "Sb", "second_percent": 47, "third": null, "third_percent": 0, "fourth": null, "fourth_percent": 0}, "nominal_atomic_percent": {"S": 53.0, "Sb": 47.0}, "method": "One cell of this glass, which learned potentials quenched from the melt and DFT then relaxed. One cell's values scatter about the glass's. The melts were cooled under a load, which was chosen to bring six trial glasses near their measured densities. So fast a quench leaves more disorder than a real glass has, and the composition may really crystallise or unmix. VASP then calculated the cells in r²SCAN+rVV10 at one k-point, without spin. A cell counts as relaxed if no force is over 0.15 eV/Å. A learned potential proposes how the ions follow a strain or a field, and directions in which it slides are pinned. That can leave one cell's modulus a fifth too high. The moduli are Voigt's averages, an upper bound. Neighbours are counted within 0.4 Å of the sum of their covalent radii but not across four-membered rings, and their means are over the atoms. The mean bond length averages each kind of bond's median. The formation energy is from the elements' crystals and molecules, whose runs had their own cutoff and k-meshes, with no correction. The electrons' responses are plain r²SCAN's. The spectrum is of independent electrons on a finer mesh, with the empty bands raised by HSE06's shift. Tauc's line is fitted where α is 100,000 to 400,000 per cm. The index is at 1550 nm, from that spectrum alone. The index leaves out the defects' absorption, below the Tauc gap or under 0.25 eV in r²SCAN. A nearly gapless cell's index can be a fifth from the others'.", "check_against_measurements": {"summary": "Against measurements on chalcogenide films and glasses, this method's mean error, and its root-mean-square error in a change, were: density 3% low and 4% (32 cases, and 1 with no value); Young's modulus 14% low and 20% (32 cases); index 7% high and 11% (18 cases); dielectric constant κ 4% high and 24% (8 cases, and 2 with no value); Tauc gap 22% low and 29% (27 cases). Over amorphous materials of all sorts, they were 1% high and 2% for 50 bond lengths, and 1% high and 13% for 53 coordination numbers. Between like materials the Tauc gap did no better than predicting no change. There were too few cases to judge dielectric constant κ. No formation energy or thermal conductivity was compared.", "properties": {"density": {"bar": "met", "least_change_taken_as_resolved": "10%"}, "Young's modulus": {"bar": "missed, with an error in a change of 20%, against a bar of 13% and 44% for predicting no change", "least_change_taken_as_resolved": "22%"}, "refractive index": {"bar": "missed, with an error in a change of 11%, against a bar of 3.5% and 22% for predicting no change", "least_change_taken_as_resolved": "13%"}, "mean bond length": {"bar": "missed, with an error in a change of 2.7% among films, against a bar of 2% and 22% for predicting no change", "least_change_taken_as_resolved": "4%"}, "mean coordination number": {"bar": "missed, with an error in a change of 13% (15% among films), against a bar of 10% and 69% for predicting no change", "least_change_taken_as_resolved": "17%"}}, "failed": {"Tauc gap, between like materials": "an error in a change of 29%, against a bar of 9% and 24% for predicting no change"}}, "atoms_in_the_cell": {"S": 54, "Sb": 48}, "density_g_per_cm3": 4.385, "youngs_modulus_gpa": 21.987, "mean_coordination": 2.588, "mean_bond_length_angstrom": 2.55, "formation_energy_ev_per_atom": -0.166, "refractive_index": 3.073, "tauc_gap_ev": 1.39, "bulk_modulus_gpa": 16.355, "shear_modulus_gpa": 8.616, "hse06_gap_between_levels_at_gamma_ev": 1.505, "failures": ["It gave no response to a field. The electrons didn't reach self-consistency."], "structure_from_the_learned_potential": {"cubic_cell_side_angstrom": 14.1, "positions_angstrom": {"S": [[9.614, 0.634, 12.371], [0.955, 2.301, 8.514], [4.724, 7.733, 1.22], [5.678, 1.327, 13.14], [7.775, 11.513, 12.452], [9.202, 12.71, 3.645], [4.233, 0.954, 10.243], [1.299, 7.104, 2.86], [0.735, 2.069, 11.963], [12.701, 10.099, 6.829], [9.773, 12.665, 9.506], [11.291, 11.684, 13.216], [13.299, 5.539, 7.485], [6.008, 8.752, 11.229], [2.413, 13.271, 13.561], [9.059, 7.006, 9.708], [2.725, 5.849, 6.449], [8.004, 5.916, 2.956], [7.568, 1.81, 8.761], [2.339, 4.939, 10.288], [3.115, 12.286, 4.384], [6.187, 11.944, 9.211], [13.287, 13.438, 7.976], [1.002, 10.547, 9.047], [11.647, 3.142, 13.131], [5.937, 8.472, 7.823], [13.01, 12.431, 4.362], [6.005, 10.064, 3.706], [10.379, 7.728, 6.3], [2.761, 9.323, 6.081], [10.649, 1.211, 5.395], [6.232, 5.074, 8.757], [7.965, 3.531, 13.953], [11.436, 1.995, 9.678], [8.166, 10.704, 6.565], [12.85, 5.435, 1.707], [1.905, 9.401, 14.078], [2.221, 5.433, 13.965], [8.542, 10.289, 1.34], [2.581, 1.965, 1.348], [6.146, 13.565, 5.03], [5.501, 13.072, 1.492], [12.686, 9.156, 1.153], [7.402, 2.632, 4.536], [12.784, 9.107, 11.769], [9.726, 4.293, 7.672], [13.938, 1.69, 3.65], [5.245, 5.513, 12.219], [11.202, 6.464, 12.895], [3.032, 13.072, 7.474], [13.429, 0.294, 0.469], [10.381, 2.533, 2.245], [7.825, 7.082, 13.434], [4.459, 2.829, 6.926]], "Sb": [[4.195, 4.806, 2.826], [4.937, 7.13, 9.732], [5.267, 10.548, 1.385], [3.37, 8.276, 3.581], [0.138, 3.796, 10.283], [10.138, 10.5, 3.183], [9.943, 4.656, 10.087], [9.788, 3.352, 4.447], [3.553, 7.405, 13.196], [13.82, 2.718, 0.036], [1.882, 4.383, 4.69], [2.275, 13.649, 9.779], [13.677, 8.734, 3.416], [11.409, 13.874, 10.928], [11.818, 0.408, 3.28], [12.811, 1.747, 7.626], [8.237, 6.265, 7.478], [13.03, 4.486, 5.312], [6.706, 5.476, 0.817], [5.097, 11.419, 5.637], [1.251, 11.285, 12.612], [10.957, 9.099, 8.299], [7.717, 13.398, 10.687], [3.311, 3.917, 12.312], [1.322, 8.098, 9.34], [13.373, 7.294, 13.77], [8.437, 8.888, 4.931], [4.871, 13.114, 13.225], [3.101, 10.924, 10.401], [7.145, 3.558, 10.506], [0.81, 7.384, 6.607], [10.624, 4.68, 0.668], [9.192, 12.723, 14.044], [2.727, 1.767, 5.58], [12.683, 7.358, 9.901], [1.49, 11.455, 6.304], [8.394, 13.128, 5.945], [2.483, 10.71, 2.257], [7.053, 1.548, 1.067], [7.329, 9.783, 9.397], [11.781, 6.563, 3.704], [10.318, 9.755, 12.066], [4.445, 1.975, 2.973], [5.41, 0.817, 8.022], [11.748, 12.3, 6.405], [1.144, 0.127, 2.149], [9.779, 8.143, 0.384], [6.467, 4.933, 4.673]]}}, "structure_relaxed_by_dft": {"cubic_cell_side_angstrom": 14.209, "positions_angstrom": {"S": [[9.808, 0.711, 12.43], [0.942, 2.299, 8.771], [4.765, 7.718, 1.318], [5.757, 1.368, 13.152], [7.959, 11.745, 12.558], [9.165, 12.764, 3.776], [4.151, 0.915, 10.316], [1.304, 7.291, 2.856], [0.984, 2.194, 12.316], [12.73, 10.223, 6.911], [9.948, 12.784, 9.582], [11.493, 11.806, 13.268], [13.484, 5.538, 7.514], [5.993, 9.029, 11.362], [2.554, 13.183, 13.625], [8.891, 6.941, 9.773], [2.681, 5.872, 6.297], [8.081, 5.989, 2.802], [7.425, 1.83, 8.665], [2.446, 4.919, 10.325], [3.186, 12.326, 4.436], [6.362, 12.099, 9.309], [13.372, 13.534, 8.169], [1.036, 10.564, 9.072], [11.918, 3.249, 13.325], [6.125, 8.523, 7.98], [12.965, 12.698, 4.548], [6.119, 10.148, 3.784], [10.432, 7.73, 6.362], [2.854, 9.36, 6.185], [10.578, 1.304, 5.499], [6.051, 5.138, 8.712], [8.161, 3.741, 13.79], [11.574, 2.063, 9.818], [8.234, 10.703, 6.656], [13.002, 5.571, 1.739], [1.916, 9.421, 14.209], [2.242, 5.643, 13.963], [8.749, 10.489, 1.364], [2.533, 1.372, 1.585], [6.263, 13.666, 5.273], [5.758, 13.185, 1.421], [12.823, 9.305, 1.137], [7.455, 2.813, 4.735], [12.889, 9.177, 11.748], [9.716, 4.253, 7.891], [13.858, 1.697, 3.623], [5.42, 5.695, 12.142], [11.302, 6.578, 12.997], [3.045, 13.089, 7.491], [13.452, 0.24, 0.425], [10.391, 2.687, 2.361], [7.952, 7.448, 13.426], [4.312, 2.848, 6.921]], "Sb": [[4.832, 3.665, 2.009], [4.96, 7.29, 9.911], [5.448, 10.699, 1.456], [3.441, 8.358, 3.641], [0.238, 3.794, 10.581], [10.258, 10.625, 3.291], [9.646, 4.602, 10.313], [9.802, 3.513, 4.583], [3.573, 7.659, 13.394], [13.994, 2.666, 0.257], [1.768, 4.519, 4.452], [2.305, 13.608, 9.833], [13.772, 8.887, 3.417], [11.6, 14.023, 10.981], [11.657, 0.464, 3.389], [12.954, 1.747, 7.793], [8.152, 6.164, 7.552], [13.163, 4.54, 5.307], [6.865, 5.715, 0.543], [5.185, 11.49, 5.735], [1.476, 11.252, 12.566], [10.989, 9.169, 8.303], [7.88, 13.571, 10.734], [3.464, 4.11, 12.426], [1.243, 8.089, 9.391], [13.473, 7.399, 13.878], [8.535, 8.927, 4.975], [5.055, 13.212, 13.273], [3.253, 10.881, 10.291], [6.833, 3.522, 10.438], [0.802, 7.407, 6.637], [10.781, 4.771, 0.689], [9.463, 12.954, 14.093], [2.321, 1.966, 5.718], [12.695, 7.39, 9.901], [1.519, 11.42, 6.401], [8.539, 13.146, 6.139], [2.658, 10.833, 2.374], [7.081, 1.974, 0.977], [7.442, 9.89, 9.566], [11.909, 6.675, 3.736], [10.467, 9.854, 12.171], [4.101, 1.279, 3.508], [5.256, 0.843, 8.012], [11.779, 12.457, 6.618], [0.764, 14.072, 2.329], [9.918, 8.301, 0.402], [6.297, 4.933, 4.185]]}}, "run_times": ["melt and quench on a learned NEP in LAMMPS, and an anneal on PET-MAD-S 1.6, 6 runs (98 to 102 atoms): 1,038 to 1,105 s each on 4 vCPUs (AMD EPYC).", "r²SCAN+rVV10 relaxation in VASP, 6 runs (98 to 102 atoms): 253 to 997 s each on 16 vCPUs (AMD EPYC, Intel Xeon).", "r²SCAN response to a field in VASP, 3 runs (98 to 102 atoms): 2,310 to 2,393 s each on 16 vCPUs (AMD EPYC).", "r²SCAN+rVV10 force constants in VASP, 2 runs (98 to 102 atoms): 546 to 966 s each on 16 vCPUs (AMD EPYC, Intel Xeon).", "r²SCAN+rVV10 elastic constants in VASP, 6 runs (98 to 102 atoms): 655 to 2,124 s each on 16 vCPUs (AMD EPYC, Intel Xeon).", "HSE06 levels in VASP, 4 runs (98 to 102 atoms): 139 to 240 s each on 16 vCPUs (AMD EPYC, Intel Xeon).", "r²SCAN optical spectrum in VASP, 4 runs (98 to 102 atoms): 535 to 795 s each on 16 vCPUs (AMD EPYC).", "r²SCAN response to a field in VASP, with no result: 10,128 s on 16 vCPUs (AMD EPYC).", "r²SCAN+rVV10 force constants in VASP, with no result: 161 s on 16 vCPUs (Intel Xeon)."]}